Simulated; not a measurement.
{"formula": "La2Ir3Ge", "space_group": "R-3m", "property": "electric field gradients and quadrupole couplings", "method": {"name": "r²SCAN", "program": "dft", "known_error": "These runs use's own PAW data, which differ from the ground state's."}, "notes": ["The gradients are for atoms at rest. Vzz is the tensor's principal value of largest size. A coupling is the size of eQVzz/h, for the isotope's tabulated quadrupole moment Q (Stone, IAEA, INDC(NDS)-0833, 2021).", "Spin–orbit coupling is left out, which can move the gradients at and beside Ir. In our tests it moved some heavy elements' by next to nothing, and Bi's in Bi₂Se₃ by over half."], "caution": "Some of these results are doubtful; see the notes after them.", "structure": {"cell": {"a": 5.693, "c": 12.267}, "sites": [["La", "6c", 0, 0, 0.3739], ["Ir", "9d", 0.5, 0, 0.5], ["Ge", "3a", 0, 0, 0]], "relaxed_in": "r²SCAN", "starting_structure": "a calculated one from the Alexandria database"}, "values": {"sites": {"La": {"Vzz_1e21_V_per_m2": 7.02, "asymmetry": 0.0, "isotope": "139La", "quadrupole_coupling_size_MHz": 35.0, "highest_NQR_line_MHz": 7.49}, "Ir": {"Vzz_1e21_V_per_m2": 18.9, "asymmetry": 0.71, "Vzz_axis": "at 47° to its shortest bond (to Ge)", "isotope": "191Ir", "quadrupole_coupling_size_MHz": 372, "highest_NQR_line_MHz": 201}, "Ge": {"Vzz_1e21_V_per_m2": -0.66, "asymmetry": 0.0, "isotope": "73Ge", "quadrupole_coupling_size_MHz": 3.13, "highest_NQR_line_MHz": 0.521}}}, "ground_state": {"method": "r²SCAN", "program": "dft", "energy_above_hull_meV_per_atom": 67, "magnetic_order": "none"}, "notes_on_the_results": {"notes": ["By Löwdin's projections in the DFT code, Ir's d orbitals hold 8.05 electrons, and dxy + dx²−y² − (dxz + dyz)/2 − dz² is −0.09, with z along the axis of Vzz. These counts move charge from anions to cations, so they compare only between sites with like neighbours, and to about 0.03 electron. A positive imbalance makes Vzz more positive, but uneven p orbitals, which aren't counted, often outweigh it.", "The gradient at Ir is less sure than the known error says.", "At La and Ge, a coarser mesh of k-points may change the gradient by up to a quarter, or by 0.04 × 10²¹ V/m² where it is small."]}, "run_times": {"this_property": ["r²SCAN single point with electric field gradients (6 atoms, 16×16×16 k-mesh): 91 s on 4 vCPUs (Intel Xeon).", "r²SCAN single point with electric field gradients on a coarser k-mesh as a check (6 atoms, 12×12×12 k-mesh): 35 s on 4 vCPUs (Intel Xeon).", "r²SCAN single point (6 atoms, 784 k-points): 16 s on 4 vCPUs (AMD EPYC).", "Together these used 9.5 vCPU-minutes."]}}